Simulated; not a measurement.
{"material": "amorphous Hf₆₇Si₁₈Bi₁₅ oxide", "nominal_atomic_percent": {"Bi": 5.13, "Hf": 22.91, "O": 65.81, "Si": 6.15}, "how_its_cells_were_made": "The learned potential PET-MAD-S 1.6 cooled 6 melts of about 101 atoms (starting temperature 4200 to 4500 K) at 93 to 99 K/ps, with its pressure corrected to DFT's, to 45% of their starting temperature, and then to 300 K in a few ps. VASP, in r²SCAN+rVV10 without spin, then relaxed each glass's atoms and volume at 0 K. Springs kept the hot anions from pairing. So fast a quench leaves more disorder than a real glass has, and the composition may really crystallise or unmix.", "cell": "Number 2 of 6. One cell's values scatter about the glass's.", "atoms_in_the_cell": {"Bi": 4, "Hf": 23, "O": 64, "Si": 6}, "structure": {"method": "A learned potential's quench, last relaxed in r²SCAN+rVV10 by our DFT code.", "cubic_cell_side_angstrom": 10.798, "positions_angstrom": {"Bi": [[0.94, 1.94, 4.93], [6.65, 5.96, 4.38], [3.52, 4.47, 5.71], [4.6, 0.25, 3.57]], "Hf": [[7.58, 9.55, 1.86], [1.97, 9.07, 5.08], [4.44, 7.66, 7.0], [3.4, 3.93, 2.39], [8.87, 2.37, 2.01], [9.69, 0.39, 10.5], [3.62, 7.21, 3.3], [3.45, 1.36, 0.39], [2.6, 10.04, 8.18], [9.06, 7.44, 10.58], [1.29, 6.91, 1.29], [6.37, 6.35, 0.8], [10.2, 2.83, 8.15], [6.73, 2.24, 9.55], [6.7, 4.55, 7.57], [6.97, 9.38, 5.52], [1.1, 6.59, 8.62], [4.12, 5.32, 9.43], [7.2, 9.25, 9.13], [10.02, 7.69, 3.99], [10.24, 9.73, 7.23], [1.46, 3.78, 10.73], [4.16, 9.0, 0.12]], "O": [[4.33, 5.22, 3.84], [8.31, 0.55, 1.37], [3.61, 9.21, 3.81], [8.86, 9.35, 0.17], [2.27, 3.38, 4.03], [6.3, 8.86, 7.4], [2.86, 8.12, 1.31], [3.67, 1.12, 7.69], [2.83, 10.45, 10.18], [0.31, 4.85, 1.17], [10.21, 1.39, 3.15], [0.24, 7.33, 10.34], [1.24, 10.62, 3.75], [3.0, 7.19, 5.34], [6.01, 2.42, 7.52], [5.0, 1.52, 10.04], [2.07, 2.07, 9.59], [10.05, 5.83, 4.69], [4.72, 6.85, 10.62], [1.25, 10.62, 6.51], [5.42, 6.09, 7.88], [0.37, 4.25, 9.07], [1.42, 2.53, 7.13], [7.79, 7.58, 1.55], [5.62, 7.58, 5.29], [8.29, 3.31, 8.44], [5.98, 4.31, 9.54], [3.53, 3.75, 8.16], [3.46, 9.41, 6.48], [9.62, 9.55, 2.95], [7.12, 2.52, 3.12], [8.09, 7.95, 4.53], [1.14, 8.64, 8.22], [0.31, 10.69, 1.09], [10.05, 3.65, 6.29], [4.19, 10.62, 1.49], [7.26, 7.27, 9.76], [6.19, 9.4, 0.22], [9.12, 8.71, 8.61], [3.54, 3.91, 0.21], [10.57, 6.1, 7.26], [6.49, 10.04, 3.52], [8.12, 5.49, 6.46], [1.28, 7.8, 3.34], [4.75, 2.35, 2.01], [10.34, 0.73, 8.53], [2.06, 2.51, 1.51], [2.58, 5.72, 2.19], [8.57, 5.47, 0.39], [5.68, 0.27, 5.91], [4.13, 2.36, 5.53], [5.84, 4.65, 1.82], [7.18, 2.77, 0.65], [7.74, 0.46, 9.41], [0.02, 8.53, 5.62], [8.61, 10.21, 6.23], [5.74, 4.54, 5.82], [9.93, 2.34, 0.16], [4.09, 8.77, 8.85], [9.05, 4.28, 2.69], [10.06, 6.83, 2.01], [5.41, 7.24, 2.39], [2.13, 5.75, 10.26], [2.96, 6.45, 7.95]], "Si": [[9.62, 5.28, 1.61], [10.79, 10.69, 2.67], [6.21, 3.07, 1.92], [4.99, 1.53, 6.62], [9.72, 5.27, 6.15], [2.68, 2.4, 8.12]]}}, "density": {"method": "The volume that VASP's r²SCAN+rVV10 gave after the learned potential's quench.", "known_error": "It was 4% from the measured density (root mean square) in 45 oxide glasses and dense films.", "g_per_cm3": 8.09}, "thermal_conductivity": {"method": "Calculated by the harmonic theory of Allen and Feldman, in r²SCAN+rVV10 without spin, by our plane-wave PAW DFT code. That relaxed the cell's atoms again at its volume, to 0.003 eV/Å, and found its force constants by perturbation theory, at 500 eV and Γ. They were interpolated to 4×4×4 wavevectors, with the long-ranged forces of the Born charges. A mode's diffusivity sums its couplings to the others by the heat flux, and we gave that sum's delta function a Gaussian's standard deviation of 1.2 meV, which is four spacings of the lower half of the modes. The modes have Bose–Einstein statistics, and the structure is frozen at every temperature. Anharmonicity, the long free paths of sound waves, any electrons' heat and a film's interfaces are left out.", "known_error": "It usually reads low, and it failed its check on films. For about 55 bulk oxide glasses at room temperature, it gave a median 0.8 of the measured value, and 0.65 to 1.1 for eight in ten. About a quarter of those were measured as diffusivities, which we multiplied by our own heat capacities. For 19 oxide and nitride films the median was 0.8 too, but that range was 0.5 to 1.6, and it predicted the changes between one laboratory's films no better than assuming none. In–Zn and In–Ga–Zn oxides read 0.45 to 0.75, and no oxide of Hf or Zr could be checked. Other temperatures are nearly unchecked, and the cold values can be much lower still, as Si₃N₄'s was at 100 K.", "at_300_k_w_per_m_k": 0.674, "along_x_y_and_z_at_300_k_w_per_m_k": [0.697, 0.63, 0.695], "by_temperature_w_per_m_k": {"100 K": 0.336, "150 K": 0.46, "200 K": 0.555, "250 K": 0.624, "300 K": 0.674, "400 K": 0.737, "500 K": 0.773, "600 K": 0.795}}, "dielectric_response": {"method": "Perturbation theory in r²SCAN+rVV10 by our DFT code, on a shifted 2×2×2 mesh, with the ions' part from the harmonic modes at Γ. One soft mode can dominate that part in a cell.", "known_error": "These weren't themselves checked against measurements. In 356 oxide cells both constants were a median 2% above those of a method in VASP, whose static constant erred by about 25% against measured oxides. That one was 1.6 to 1.8 times too high for five of nine films with much La or Zr, and only 0.4 to 0.6 of the four highest measured constants, those of Nb₂O₅, SrTa₂O₆, LaLuO₃ and a bismuth borate.", "electronic_dielectric_constant": 4.11, "static_dielectric_constant": 18.9, "mean_born_charges_e": {"Bi": 4.24, "Hf": 4.96, "O": -2.37, "Si": 3.47}}, "run_times": ["r²SCAN+rVV10 relaxation, perturbation theory with a field and Allen–Feldman sums in our DFT code (97 atoms): 705 s on 16 vCPUs (AMD EPYC)."]}